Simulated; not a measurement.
{"material": "Im-3m Ta(110) on Pbcn W₂C(010)", "family": "joints between two conductors", "design": {"substrate": "W2C", "film": "Ta", "fit": 1}, "method": "One abrupt interface between two stoichiometric slabs in vacuum, at 0 K, with the film strained to the substrate. Indices are on the axes of each space group's standard setting. Each crystal was relaxed beforehand in r²SCAN+rVV10 in VASP. The learned potential PET-MAD ranked its faces and endings, and with D3 chose the arrangement, and but for magnetic metals and some other magnets set the film's thinning and inner displacements and each slab's far face, which DFT holds as they are. r²SCAN+rVV10 in our DFT code (PAW, 480 eV, dipole correction) relaxed up to 6 Å on each side of the interface, and the same atoms of each slab alone, for up to three pairs of endings. The values are those of the pair with the highest work of separation less the cost of its two cuts, which is the potential's less what the bare slabs gain in DFT.", "check_against_measurements": {"summary": "The works were compared with published values for 30 pairs. The 6 pairs of solid elements, whose values rest on estimated surface energies, were 0.27 J/m² off (root mean square), but the 24 of a metal on a carbide, nitride or boride, mostly measured as liquid drops and then raised by 28% (the median by which the solid metals' calculated surface energies exceed their liquids' measured surface tensions), were 1.3 J/m² too high on average, and their differences hardly beat predicting none (1.15 against 1.26 J/m²). The work functions of 41 faces, nearly all of elements, were 0.31 eV off, and 0.11 eV too low on average. Works between other compounds, and the distance, are unchecked. About a fifth of the library was added after this comparison: most of its magnets, ordered alloys and semimetals, every crystal of over 24 atoms, and those with Pr, Nd or a noble gas.", "properties": {"work of separation": {"bar": "missed, with an error in a change of 1.18 J/m², against a bar of 0.45 and 1.44 for predicting no change", "least_change_taken_as_resolved": "1.45 J/m²"}, "contact potential": {"bar": "missed, with an error in a change of 0.41 eV, against a bar of 0.30 and 0.82 for predicting no change", "least_change_taken_as_resolved": "0.45 eV"}}}, "warnings": ["Nothing tests how far the two crystals would react in time, or whether this interface could be grown. Other faces, endings or oxygen contents can give very different values."], "substrate": {"formula": "W2C", "space_group": "Pbcn", "lattice_lengths_A": [4.705, 6.063, 5.194], "face": "(010)", "cells_in_the_ending": 1, "outer_planes_before_relaxing": "W₂C, W₂C at 1.6 Å", "on_the_relaxed_bare_face": "each element's outermost atom lies at a depth of 0.0 Å for C and 0.3 Å for W", "bare_work_function_eV": 4.76}, "film": {"formula": "Ta", "space_group": "Im-3m", "lattice_lengths_A": [3.294, 3.294, 3.294], "face": "(110)", "cells_in_the_ending": 1, "outer_planes_before_relaxing": "Ta, Ta at 2.3 Å", "note": "The lattice lengths are the unstrained crystal's, and the bare levels the strained film's.", "bare_work_function_eV": 5.04}, "fit": "10 cells of Ta(110) on 3 of W₂C(010), with [3-31] along [10-1], in 73.3 Å² and 122 atoms; the film is strained by −1.1% and −3.4% in the plane and +2.6% along its normal", "values": {"work_of_separation_J_per_m2": 5.43, "shortest_distance_across_A": 2.14, "contact_potential_eV": 0.28}, "standard_errors": {"work_of_separation_J_per_m2": 0.11, "contact_potential_eV": 0.16, "shortest_distance_across_A": 0.01}, "definitions": {"work_of_separation_J_per_m2": "The energy to part the interface into two relaxed slabs, with the film still strained.", "shortest_distance_across_A": "The shortest distance between an atom of the substrate and one of the film.", "contact_potential_eV": "The film's work function less the substrate's, on the bare faces that join.", "standard_errors": "Rough allowances for tied endings, a field in a slab, charge in r²SCAN's bands or a semimetal's gap on the k-mesh. They aren't statistical, and leave out the method's own error."}, "search": ["the learned potential PET-MAD, with D3's dispersion, relaxed 32 placings of 2 pairs of endings, and has a work of separation of 5.68 J/m² for this one", "W₂C ends, before relaxing and in one cell of its face, in W₂C, W₂C at 1.6 Å"], "other_endings": ["in the same DFT with W₂C ending in W₂C, W₂C at 1.5 Å, which ranks 0.21 J/m² behind: contact potential +0.60 eV and work of separation 5.22 J/m², with a bare work function of 4.43 eV for W₂C and Ta–C nearest across (its joined cell's furthest atom, of C, moved 0.22 Å)", "another pair of endings ties with the first, in this ranking or in the potential's alone, so its values could have come first"], "bonding": "shortest distance across 2.14 Å (Ta–C, the film's atom first); contacts within 1.17 times their covalent radii and 0.7 Å of both atoms' shortest: Ta–C 5.5 per nm² at 2.14–2.26 Å, Ta–W 19.1 per nm² at 2.62–3.21 Å", "structure": {"cell_A": [[4.705, 5.194, 0.0], [-9.41, 5.194, 0.0], [0.0, 0.0, 35.84]], "symbols": "C W W W W C C W W W W C C W W W W C C W W W W C C W W W W C C W W W W C C W W W W C C W W W W C C W W W W C C W W W W C C W W W W C C W W W W C Ta Ta Ta Ta Ta Ta Ta Ta Ta Ta Ta Ta Ta Ta Ta Ta Ta Ta Ta Ta Ta Ta Ta Ta Ta Ta Ta Ta Ta Ta Ta Ta Ta Ta Ta Ta Ta Ta Ta Ta Ta Ta Ta Ta Ta Ta Ta Ta Ta Ta", "substrate_atoms": 72, "positions_from_the_learned_potential_A": [[-2.36, 9.09, 6.75], [-3.34, 7.39, 7.04], [-1.36, 5.59, 7.04], [-8.22, 4.77, 8.39], [-1.19, 8.2, 8.39], [-4.71, 6.49, 8.38], [-4.7, 9.09, 9.9], [-1.2, 5.62, 9.91], [-3.5, 7.36, 9.91], [-1.14, 8.21, 11.42], [-8.27, 4.77, 11.42], [-2.35, 6.49, 11.45], [-7.06, 3.9, 12.9], [-3.56, 7.37, 12.92], [-1.14, 5.61, 12.94], [-8.21, 4.78, 14.42], [-1.2, 8.2, 14.42], [-4.7, 6.49, 14.41], [-4.7, 9.11, 15.95], [-1.23, 5.62, 15.94], [-3.53, 7.37, 15.9], [-1.32, 8.18, 17.31], [-8.09, 4.79, 17.31], [-2.52, 6.54, 17.52], [2.35, 3.9, 6.75], [1.37, 2.19, 7.04], [-6.07, 5.59, 7.04], [1.19, 4.77, 8.39], [-5.9, 8.2, 8.39], [-0.0, 1.29, 8.38], [-0.0, 3.89, 9.9], [-5.91, 5.62, 9.91], [1.2, 2.17, 9.91], [-5.84, 8.21, 11.42], [1.14, 4.77, 11.42], [-7.06, 6.49, 11.45], [2.35, 3.9, 12.91], [1.14, 2.18, 12.94], [-5.84, 5.61, 12.92], [1.18, 4.75, 14.46], [-5.92, 8.23, 14.46], [-0.01, 1.31, 14.48], [-0.0, 3.89, 16.03], [-5.88, 5.62, 15.89], [1.23, 2.16, 15.95], [-5.89, 8.21, 17.45], [1.38, 4.62, 17.43], [-6.89, 6.44, 17.52], [-2.36, 3.9, 6.75], [-3.34, 2.19, 7.04], [3.34, 5.59, 7.04], [-3.51, 4.77, 8.39], [-1.19, 3.01, 8.39], [-0.0, 6.49, 8.38], [-4.7, 3.89, 9.9], [3.5, 5.62, 9.91], [-3.5, 2.17, 9.91], [-1.14, 3.02, 11.42], [-3.57, 4.77, 11.42], [-2.35, 1.3, 11.45], [-2.35, 3.89, 12.91], [-3.55, 2.17, 12.95], [3.55, 5.62, 12.95], [-3.49, 4.76, 14.46], [-1.19, 3.03, 14.45], [0.01, 6.48, 14.48], [-4.71, 3.87, 15.95], [3.53, 5.66, 16.02], [-3.54, 2.13, 16.02], [-1.38, 3.16, 17.43], [-3.52, 4.77, 17.45], [2.35, 6.49, 17.6], [0.94, 6.49, 29.09], [-0.0, 7.79, 26.81], [0.94, 6.49, 24.4], [-4.68, 2.59, 22.01], [0.95, 6.62, 19.35], [-2.82, 3.9, 29.09], [-3.76, 5.19, 26.81], [-2.83, 3.89, 24.4], [-3.8, 5.23, 22.02], [-2.79, 3.88, 19.88], [-1.88, 6.49, 29.09], [-2.82, 7.79, 26.81], [-1.89, 6.49, 24.4], [-2.79, 7.79, 22.0], [-1.85, 6.41, 19.52], [-5.64, 3.9, 29.09], [-6.59, 5.19, 26.81], [-5.65, 3.89, 24.4], [-6.62, 5.19, 22.0], [-5.65, 3.96, 19.71], [-4.7, 6.49, 29.09], [-5.65, 7.79, 26.81], [-4.71, 6.49, 24.4], [-5.62, 7.75, 22.02], [-4.71, 6.49, 19.49], [-3.76, 9.09, 29.09], [-4.71, 10.39, 26.81], [-3.77, 9.09, 24.4], [4.67, 5.2, 22.01], [-3.76, 9.02, 19.71], [-7.53, 6.49, 29.09], [0.94, 2.6, 26.81], [-7.53, 6.49, 24.4], [0.96, 2.59, 22.04], [-7.56, 6.58, 19.51], [2.82, 3.9, 29.09], [1.88, 5.19, 26.81], [2.82, 3.89, 24.4], [1.83, 5.22, 22.0], [2.79, 3.91, 19.87], [-0.94, 1.3, 29.09], [-1.88, 2.6, 26.81], [-0.94, 1.29, 24.4], [-1.83, 2.56, 22.01], [-0.95, 1.17, 19.36], [0.0, 3.9, 29.09], [-0.94, 5.19, 26.81], [-0.0, 3.89, 24.4], [-0.97, 5.19, 22.04], [-0.0, 3.9, 19.73]], "relaxed_positions_A": [[-2.36, 9.09, 6.75], [-3.34, 7.39, 7.04], [-1.36, 5.59, 7.04], [-8.22, 4.77, 8.39], [-1.19, 8.2, 8.39], [-4.71, 6.49, 8.38], [-4.7, 9.09, 9.9], [-1.2, 5.62, 9.91], [-3.5, 7.36, 9.91], [-1.14, 8.21, 11.42], [-8.27, 4.77, 11.42], [-2.35, 6.49, 11.45], [-7.06, 3.89, 12.9], [-3.55, 7.37, 12.94], [-1.16, 5.62, 12.96], [-8.21, 4.79, 14.44], [-1.2, 8.2, 14.44], [-4.71, 6.49, 14.44], [-4.72, 9.09, 15.97], [-1.2, 5.64, 15.97], [-3.53, 7.37, 15.94], [-1.31, 8.21, 17.35], [-8.1, 4.77, 17.35], [-2.47, 6.54, 17.55], [2.35, 3.9, 6.75], [1.37, 2.19, 7.04], [-6.07, 5.59, 7.04], [1.19, 4.77, 8.39], [-5.9, 8.2, 8.39], [-0.0, 1.29, 8.38], [-0.0, 3.89, 9.9], [-5.91, 5.62, 9.91], [1.2, 2.17, 9.91], [-5.84, 8.21, 11.42], [1.14, 4.77, 11.42], [-7.06, 6.49, 11.45], [2.35, 3.9, 12.91], [1.16, 2.17, 12.96], [-5.86, 5.61, 12.94], [1.19, 4.77, 14.47], [-5.92, 8.22, 14.47], [-0.01, 1.3, 14.48], [-0.0, 3.89, 16.0], [-5.88, 5.62, 15.94], [1.2, 2.15, 15.97], [-5.91, 8.2, 17.5], [1.35, 4.64, 17.43], [-6.94, 6.44, 17.55], [-2.36, 3.9, 6.75], [-3.34, 2.19, 7.04], [3.34, 5.59, 7.04], [-3.51, 4.77, 8.39], [-1.19, 3.01, 8.39], [-0.0, 6.49, 8.38], [-4.7, 3.89, 9.9], [3.5, 5.62, 9.91], [-3.5, 2.17, 9.91], [-1.14, 3.02, 11.42], [-3.57, 4.77, 11.42], [-2.35, 1.3, 11.45], [-2.35, 3.89, 12.91], [-3.54, 2.16, 12.96], [3.54, 5.62, 12.96], [-3.5, 4.77, 14.47], [-1.19, 3.02, 14.47], [0.01, 6.49, 14.48], [-4.69, 3.9, 15.97], [3.51, 5.63, 16.01], [-3.51, 2.16, 16.01], [-1.35, 3.15, 17.43], [-3.5, 4.79, 17.5], [2.35, 6.49, 17.62], [0.94, 6.5, 29.17], [0.0, 7.79, 26.9], [0.94, 6.49, 24.49], [-4.68, 2.58, 22.08], [0.94, 6.64, 19.38], [-2.82, 3.9, 29.17], [-3.76, 5.2, 26.9], [-2.82, 3.9, 24.49], [-3.78, 5.22, 22.1], [-2.77, 3.86, 19.9], [-1.88, 6.5, 29.17], [-2.82, 7.79, 26.9], [-1.88, 6.49, 24.49], [-2.8, 7.79, 22.1], [-1.88, 6.43, 19.6], [-5.64, 3.9, 29.17], [-6.59, 5.2, 26.9], [-5.65, 3.9, 24.49], [-6.62, 5.19, 22.1], [-5.62, 3.96, 19.77], [-4.7, 6.5, 29.17], [-5.65, 7.79, 26.9], [-4.71, 6.49, 24.49], [-5.63, 7.77, 22.1], [-4.71, 6.49, 19.54], [-3.76, 9.1, 29.17], [-4.7, 10.39, 26.9], [-3.77, 9.09, 24.49], [4.68, 5.21, 22.08], [-3.79, 9.03, 19.77], [-7.52, 6.5, 29.17], [0.94, 2.6, 26.9], [-7.53, 6.49, 24.49], [0.97, 2.6, 22.11], [-7.53, 6.56, 19.6], [2.83, 3.9, 29.17], [1.88, 5.2, 26.9], [2.82, 3.9, 24.49], [1.83, 5.22, 22.08], [2.76, 3.93, 19.9], [-0.94, 1.3, 29.17], [-1.88, 2.6, 26.9], [-0.94, 1.3, 24.49], [-1.83, 2.57, 22.08], [-0.94, 1.16, 19.39], [0.0, 3.9, 29.17], [-0.94, 5.2, 26.9], [-0.0, 3.9, 24.49], [-0.97, 5.2, 22.11], [-0.0, 3.9, 19.71]], "largest_force_eV_per_A": 0.04}, "run_times": ["structure search with the learned potential PET-MAD and D3 (122 atoms): 162 s on 16 vCPUs (AMD EPYC).", "r²SCAN+rVV10 relaxation of a slab in our DFT code, 5 runs (50 to 122 atoms): 77 to 465 s each on 16 vCPUs (AMD EPYC).", "r²SCAN+rVV10 single point of a slab in our DFT code, 2 runs (122 atoms): 157 to 175 s each on 60 vCPUs (Intel Xeon).", "r²SCAN+rVV10 single point of a slab in our DFT code, 3 runs (50 to 72 atoms): 58 to 66 s each on 16 vCPUs (AMD EPYC, Intel Xeon)."]}